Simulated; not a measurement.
{"formula": "Zr2TiIr2", "space_group": "Immm", "property": "electric field gradients and quadrupole couplings", "method": {"name": "r²SCAN", "program": "dft", "known_error": "These runs use's own PAW data, which differ from the ground state's."}, "notes": ["The gradients are for atoms at rest. Vzz is the tensor's principal value of largest size. A coupling is the size of eQVzz/h, for the isotope's tabulated quadrupole moment Q (Stone, IAEA, INDC(NDS)-0833, 2021).", "Spin–orbit coupling is left out, which can move the gradients at and beside Ir. In our tests it moved some heavy elements' by next to nothing, and Bi's in Bi₂Se₃ by over half."], "caution": "Some of these results are doubtful; see the notes after them.", "structure": {"cell": {"a": 4.058, "b": 5.615, "c": 8.15}, "sites": [["Zr", "4i", 0, 0, 0.2981], ["Ti", "2b", 0, 0.5, 0.5], ["Ir", "4g", 0, 0.2632, 0]], "relaxed_in": "r²SCAN", "starting_structure": "a calculated one from the Alexandria database"}, "values": {"sites": {"Zr": {"Vzz_1e21_V_per_m2": 2.81, "asymmetry": 0.47, "isotope": "91Zr", "quadrupole_coupling_size_MHz": 12.0, "highest_NQR_line_MHz": 3.45}, "Ti": {"Vzz_1e21_V_per_m2": 8.75, "asymmetry": 0.61, "isotope": "49Ti", "quadrupole_coupling_size_MHz": 52.3, "highest_NQR_line_MHz": 10.8}, "Ir": {"Vzz_1e21_V_per_m2": -14.7, "asymmetry": 0.31, "Vzz_axis": "along b (towards a neighbouring Ir)", "isotope": "191Ir", "quadrupole_coupling_size_MHz": 291, "highest_NQR_line_MHz": 148}}}, "ground_state": {"method": "r²SCAN", "program": "dft", "energy_above_hull_meV_per_atom": 64, "magnetic_order": "none"}, "notes_on_the_results": {"notes": ["By Löwdin's projections in the DFT code, Ir's d orbitals hold 7.99 electrons, and dxy + dx²−y² − (dxz + dyz)/2 − dz² is +0.10, with z along the axis of Vzz. These counts move charge from anions to cations, so they compare only between sites with like neighbours, and to about 0.03 electron. A positive imbalance makes Vzz more positive, but uneven p orbitals, which aren't counted, often outweigh it.", "The gradient at Ir is less sure than the known error says.", "At Zr and Ti, a coarser mesh of k-points may change the gradient by up to a quarter, or by 0.04 × 10²¹ V/m² where it is small."]}, "run_times": {"this_property": ["r²SCAN single point with electric field gradients (5 atoms, 4,000 k-points): 1.7 min on 4 vCPUs (Intel Xeon).", "r²SCAN single point with electric field gradients on a coarser k-mesh as a check (5 atoms, 2,048 k-points): 31 s on 4 vCPUs (Intel Xeon).", "r²SCAN single point (5 atoms, 864 k-points): 17 s on 4 vCPUs (AMD EPYC).", "Together these used 9.9 vCPU-minutes."]}}